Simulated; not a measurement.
{"formula": "Sc6PTe3Se2", "space_group": "C2/m", "property": "electric field gradients and quadrupole couplings", "method": {"name": "r²SCAN", "program": "dft", "known_error": "In our tests on 74 crystals, 83 quadrupole couplings of various elements lay typically 10% from the measured ones, and within 25% four times in five, though small ones can be far off."}, "notes": ["The gradients are for atoms at rest. Vzz is the tensor's principal value of largest size. A coupling is the size of eQVzz/h, for the isotope's tabulated quadrupole moment Q (Stone, IAEA, INDC(NDS)-0833, 2021). A site's number counts its element's sites in the structure's order.", "Spin–orbit coupling is left out, which can move the gradients at and beside Te. In our tests it moved some heavy elements' by next to nothing, and Bi's in Bi₂Se₃ by over half."], "caution": "Some of these results are doubtful; see the notes after them.", "structure": {"cell": {"a": 6.878, "b": 11.934, "c": 6.998, "beta": 109.08}, "sites": [["Sc", "4i", 0.2371, 0, 0.7867], ["Sc", "8j", 0.2237, 0.1545, 0.2094], ["P", "2a", 0, 0, 0], ["Te", "2d", 0, 0.5, 0.5], ["Te", "4h", 0, 0.1721, 0.5], ["Se", "4g", 0, 0.3342, 0]], "relaxed_in": "r²SCAN", "starting_structure": "a calculated one from the Alexandria database"}, "values": {"sites": {"Sc1": {"Vzz_1e21_V_per_m2": -2.12, "asymmetry": 0.24, "Vzz_axis": "towards a neighbouring P", "isotope": "45Sc", "quadrupole_coupling_size_MHz": 11.3, "highest_NQR_line_MHz": 2.4}, "Sc2": {"Vzz_1e21_V_per_m2": -2.12, "asymmetry": 0.18, "Vzz_axis": "towards a neighbouring P", "isotope": "45Sc", "quadrupole_coupling_size_MHz": 11.3, "highest_NQR_line_MHz": 2.41}, "P": {"Vzz_1e21_V_per_m2": -0.18, "asymmetry": 0.87}, "Te1": {"Vzz_1e21_V_per_m2": 5.82, "asymmetry": 0.9}, "Te2": {"Vzz_1e21_V_per_m2": 4.95, "asymmetry": 0.88}, "Se": {"Vzz_1e21_V_per_m2": -2.58, "asymmetry": 0.09}}}, "ground_state": {"method": "r²SCAN", "program": "dft", "energy_above_hull_meV_per_atom": 20, "magnetic_order": "none"}, "notes_on_the_results": {"notes": ["At P, Te1, Te2 and Se, a coarser mesh of k-points may change the gradient by up to a quarter, or by 0.04 × 10²¹ V/m² where it is small.", "Where the asymmetry is near 1, Vzz's sign and axis say little."]}, "run_times": {"this_property": ["r²SCAN single point with electric field gradients, 2 runs (12 atoms): 19 s (7×7×7 k-mesh) and 30 s (768 k-points) on 16 vCPUs (AMD EPYC)."]}}